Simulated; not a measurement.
{"formula": "Zr4GaC3", "space_group": "P6_3/mmc", "property": "surface energy and work function", "of": {"face": "(1 0 -1 2)", "termination": "half a plane of Zr, with C at 1.21 Å, Ga at 1.37 Å, half a plane of Zr at 1.79 Å, ZrC at 2.48 Å, half a plane of Zr at 2.82 Å, Zr at 3.08 Å, 2 C at 3.72 Å, C at 4.03 Å, Ga at 4.19 Å, Zr at 4.36 Å, half a plane of Zr at 4.62 Å and ZrC at 4.97 Å beneath it as cut"}, "method": {"name": "r²SCAN on a slab", "program": "dft", "known_error": "In our r²SCAN tests, work functions were 0.2 eV too low on average and up to 0.7 (37 faces of 16 crystals), and five elements' mean surface energies within 21% of measurement; compounds' are untested."}, "notes": ["The surface stress is rough: in our test on one face of a metal, it went from 0.8 to 1.9 N/m with the mesh and the thickness.", "The cut isn't flat, but goes round some atoms.", "The cut breaks 32.8 Zr–Zr (3.26 to 3.35 Å), 14.1 Zr–C (2.26 to 2.43 Å) and 7.0 Zr–Ga (2.97 Å) bonds per nm², for the two new faces together.", "The slab is bare and stoichiometric. A learned potential (PET-OMat) chose its cut and starting positions, from which r²SCAN relaxed it, with its middle held. A reconstruction may have been missed, and no other thickness was tried."], "structure": {"cell": {"a": 3.348, "c": 24.834}, "sites": [["Zr", "4e", 0, 0, 0.159], ["Zr", "4f", "1/3", "2/3", 0.0529], ["Ga", "2c", "1/3", "2/3", 0.25], ["C", "2a", 0, 0, 0], ["C", "4f", "1/3", "2/3", 0.612]], "relaxed_in": "r²SCAN", "starting_structure": "a calculated one, made by putting other elements into a structure from the Materials Project or the Crystallography Open Database and relaxing it with the learned potential PET-OMat", "slab": {"atoms": 64, "thickness_A": 11.3, "surface_cell": {"a": 3.35, "b": 25.5, "gamma": 90.0}}}, "values": {"surface_energy_J_per_m2": 2.26, "work_function_eV": 3.31, "tensile_surface_stress_averaged_over_directions_N_per_m": 2.4, "outer_atoms_move_out_from_slab_middle_A": {"Zr": -0.27}}, "ground_state": {"method": "r²SCAN", "program": "dft", "energy_above_hull_meV_per_atom": 0, "magnetic_order": "none"}, "run_times": {"this_property": ["The learned potential PET-OMat, first guess at the structure, which DFT may not use (16 atoms): 7 s on 4 vCPUs (Intel Xeon).", "The learned potential PET-OMat, screening and relaxations of candidate slabs, 4 runs: from 51 s (at most 112 atoms, 1 face) to 5.6 min (at most 112 atoms, 12 faces) on 16 vCPUs, summing to 10 min.", "r²SCAN relaxation in a fixed cell (16 atoms, 121 k-points, cell with vacuum, 4 steps): 20 s on 4 vCPUs (Intel Xeon 6975P-C).", "r²SCAN relaxation in a fixed cell (64 atoms, 22 k-points, cell with vacuum, 5 steps): 3.5 min on 16 vCPUs (Intel Xeon).", "r²SCAN relaxation in a fixed cell (64 atoms, 22 k-points, cell with vacuum, 5 steps): 6 s on one H100 GPU.", "r²SCAN single point, 4 runs (16 atoms): from 16 s (867 k-points) to 5.2 min (1,173 k-points) on 4 vCPUs, summing to 9.1 min.", "r²SCAN single point, 2 runs (64 atoms, 51 k-points, cell with vacuum): 89 s to 1.9 min each on 16 vCPUs (Intel Xeon).", "Together these used 5.1 vCPU-hours and 6 s of an H100.", "These runs were for 3 cuts of its faces together."]}}